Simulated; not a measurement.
{"formula": "Sr3Ca7Au4", "space_group": "C2/m", "property": "electric field gradients and quadrupole couplings", "method": {"name": "r²SCAN", "program": "dft", "known_error": "These runs use's own PAW data, which differ from the ground state's."}, "notes": ["The gradients are for atoms at rest. Vzz is the tensor's principal value of largest size. A coupling is the size of eQVzz/h, for the isotope's tabulated quadrupole moment Q (Stone, IAEA, INDC(NDS)-0833, 2021). A site's number counts its element's sites in the structure's order.", "Spin–orbit coupling is left out, which can move the gradients at and beside Au. In our tests it moved some heavy elements' by next to nothing, and Bi's in Bi₂Se₃ by over half."], "structure": {"cell": {"a": 19.24, "b": 4.641, "c": 12.214, "beta": 122.19}, "sites": [["Sr", "2a", 0, 0, 0], ["Sr", "4i", 0.3102, 0, 0.2965], ["Ca", "2c", 0, 0, 0.5], ["Ca", "4i", 0.1714, 0, 0.4247], ["Ca", "4i", 0.3151, 0, 0.9726], ["Ca", "4i", 0.4939, 0, 0.7335], ["Au", "4i", 0.1182, 0, 0.8249], ["Au", "4i", 0.3286, 0, 0.7298]], "relaxed_in": "r²SCAN", "starting_structure": "a calculated one from the Alexandria database"}, "values": {"sites": {"Sr1": {"Vzz_1e21_V_per_m2": -0.71, "asymmetry": 0.35, "isotope": "87Sr", "quadrupole_coupling_size_MHz": 5.21, "highest_NQR_line_MHz": 0.86}, "Sr2": {"Vzz_1e21_V_per_m2": 4.59, "asymmetry": 0.14, "isotope": "87Sr", "quadrupole_coupling_size_MHz": 33.8, "highest_NQR_line_MHz": 5.63}, "Ca1": {"Vzz_1e21_V_per_m2": -2.13, "asymmetry": 0.63, "isotope": "43Ca", "quadrupole_coupling_size_MHz": 2.11, "highest_NQR_line_MHz": 0.432}, "Ca2": {"Vzz_1e21_V_per_m2": 2.17, "asymmetry": 0.27, "isotope": "43Ca", "quadrupole_coupling_size_MHz": 2.14, "highest_NQR_line_MHz": 0.455}, "Ca3": {"Vzz_1e21_V_per_m2": -0.8, "asymmetry": 0.45, "isotope": "43Ca", "quadrupole_coupling_size_MHz": 0.785, "highest_NQR_line_MHz": 0.165}, "Ca4": {"Vzz_1e21_V_per_m2": 1.82, "asymmetry": 0.2, "isotope": "43Ca", "quadrupole_coupling_size_MHz": 1.79, "highest_NQR_line_MHz": 0.382}, "Au1": {"Vzz_1e21_V_per_m2": 9.16, "asymmetry": 0.57, "Vzz_axis": "along b", "isotope": "197Au", "quadrupole_coupling_size_MHz": 121, "highest_NQR_line_MHz": 63.7}, "Au2": {"Vzz_1e21_V_per_m2": -15.5, "asymmetry": 0.14, "Vzz_axis": "towards a neighbouring Ca", "isotope": "197Au", "quadrupole_coupling_size_MHz": 205, "highest_NQR_line_MHz": 103}}}, "ground_state": {"method": "r²SCAN", "program": "dft", "energy_above_hull_meV_per_atom": 65, "magnetic_order": "none"}, "notes_on_the_results": {"notes": ["By Löwdin's projections in the DFT code, Au1's d orbitals hold 9.68 electrons, and dxy + dx²−y² − (dxz + dyz)/2 − dz² is +0.01, with z along the axis of Vzz; Au2's d orbitals hold 9.69 electrons, and dxy + dx²−y² − (dxz + dyz)/2 − dz² is −0.01, with z along the axis of Vzz. These counts move charge from anions to cations, so they compare only between sites with like neighbours, and to about 0.03 electron. A positive imbalance makes Vzz more positive, but uneven p orbitals, which aren't counted, often outweigh it.", "The gradient at Au1 and Au2 is less sure than the known error says. Those of linear gold(I) were 11 to 38% too small, and those of square-planar gold(III) up to 1.9 mm/s off, most of all where the measured one is near zero.", "At Sr1, Sr2, Ca1, Ca2, Ca3 and Ca4, a coarser mesh of k-points may change the gradient by up to a quarter, or by 0.04 × 10²¹ V/m² where it is small."]}, "run_times": {"this_property": ["r²SCAN single point with electric field gradients (14 atoms, 432 k-points): 74 s on 16 vCPUs (Intel Xeon).", "r²SCAN single point with electric field gradients on a coarser k-mesh as a check (14 atoms, 216 k-points): 69 s on 4 vCPUs (Intel Xeon).", "r²SCAN single point (14 atoms, 216 k-points): 53 s on 16 vCPUs (Intel Xeon).", "Together these used 38 vCPU-minutes."]}}